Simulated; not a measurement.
{"formula": "NbCo3", "space_group": "P6_3mc", "property": "relaxed structure and ground state", "method": {"name": "r²SCAN+rVV10", "program": "dft", "in_general": "The crystal is relaxed with density functional theory in a plane-wave PAW code, using r²SCAN+rVV10, with spin. That is r²SCAN, a meta-GGA functional, with the nonlocal rVV10 term for dispersion forces. DFT starts from a learned potential's guess (PET-MAD or PET-OMat) where that lies near the starting structure, and from the starting structure too where the guess goes far. A few collinear magnetic orders are tried wherever a moment survives, and the relaxation keeps the starting symmetry unless such an order lowers it. All this is at 0 K, for perfectly ordered crystals, without zero-point energy, spin–orbit coupling or a Hubbard U.", "caveats": ["In our tests, without rVV10, r²SCAN made most magnetic metals' net moments too large, a few by over half. A weak moment can be several times too large, and even a large one may not be real.", "r²SCAN puts the magnetic metals Cr, Fe and Co too low in energy beside many of their compounds, so one that has been made can seem unstable, most of all where that element is among its competing phases. In our tests, the formation energies of CoSb, Co₂P, Zr₂Co, HfCo₂, FeGe, FeSi and Cr₃Si lay about 0.1 to 0.2 eV per atom above measured ones, but those of Pt's alloys with Cr or Fe (CrPt₃, FePt, FePt₃ and Fe₃Pt) lay about as far below.", "The real crystal is a Laves phase of the MgNi₂ type, with Co on a quarter of the Nb sites. This is an ordered model of it."]}, "notes": ["r²SCAN puts the magnetic metals Cr, Fe and Co too low in energy beside many of their compounds, so one that has been made can seem unstable, most of all where that element is among its competing phases. In our tests, the formation energies of CoSb, Co₂P, Zr₂Co, HfCo₂, FeGe, FeSi and Cr₃Si lay about 0.1 to 0.2 eV per atom above measured ones, but those of Pt's alloys with Cr or Fe (CrPt₃, FePt, FePt₃ and Fe₃Pt) lay about as far below.", "In our tests, without rVV10, r²SCAN made most magnetic metals' net moments too large, a few by over half. A weak moment can be several times too large, and even a large one may not be real."], "structure": {"cell": {"a": 4.703, "c": 15.56}, "sites": [["Nb", "2a", 0, 0, 0], ["Nb", "2a", 0, 0, 0.1912], ["Nb", "2b", "1/3", "2/3", 0.2632], ["Co", "2b", "1/3", "2/3", 0.4426], ["Co", "2b", "1/3", "2/3", 0.7239], ["Co", "2b", "1/3", "2/3", 0.9736], ["Co", "6c", 0.1645, 0.8355, 0.8511], ["Co", "6c", 0.4989, 0.5011, 0.5969]], "relaxed_in": "r²SCAN+rVV10", "starting_structure": "a calculated one from the Materials Project", "before_relaxation": {"space_group": "P6_3mc", "cell": {"a": 4.72, "c": 15.472}, "sites": [["Nb", "2a", 0, 0, 0], ["Nb", "2a", 0, 0, 0.19], ["Nb", "2b", "1/3", "2/3", 0.2693], ["Co", "2b", "1/3", "2/3", 0.4484], ["Co", "2b", "1/3", "2/3", 0.7239], ["Co", "2b", "1/3", "2/3", 0.9725], ["Co", "6c", 0.1648, 0.8352, 0.8505], ["Co", "6c", 0.4997, 0.5003, 0.5988]]}}, "values": {"volume_Å3_per_atom": 12.42, "density_g_per_cm3": 9.02, "formation_energy_eV_per_atom": -0.035, "cohesive_energy_eV_per_atom": 5.47, "band_gap_eV": 0.0, "magnetic_order": "ferromagnetic", "net_spin_moment_μB_per_formula_unit": 4.78, "largest_atomic_spin_moment_μB": 1.8}, "notes_on_the_results": {"notes": ["Relaxed NbCo₃: space group P6_3mc, 24 atoms in the primitive cell, 12.42 Å³ per atom, 9.02 g/cm³", "Neighbours: Nb1 has 15 Co at 2.68 to 2.86 Å and 1 Nb at 2.97 Å. Nb2 has 12 Co (3 at 2.76, 6 at 2.77 and 3 at 2.83 Å) and 4 Nb (3 at 2.94 and 1 at 2.97 Å). Nb3 has 13 Co at 2.72 to 2.93 Å and 3 Nb at 2.94 Å. Co1 has 12 Co (9 at 2.75 and 3 at 2.76 Å) and 4 Nb (1 at 2.79 and 3 at 2.86 Å). Co2 has 6 Co (3 at 2.39 and 3 at 2.41 Å) and 6 Nb (3 at 2.76 and 3 at 2.78 Å) [icosahedron]. Co3 has 9 Co (3 at 2.35, 3 at 2.36 and 3 at 2.76 Å) and 3 Nb at 2.75 Å [icosahedron]. Co4 has 8 Co (6 at 2.32 to 2.41 and 2 at 2.75 Å) and 4 Nb (1 at 2.68, 2 at 2.72 and 1 at 2.83 Å) [icosahedron]. Co5 has 7 Co (6 at 2.34 to 2.39 and 1 at 2.75 Å) and 5 Nb (2 at 2.77, 2 at 2.79 and 1 at 2.93 Å) [icosahedron].", "Formation energy: −0.035 eV per atom, from bcc Nb (space group Im-3m) and ferromagnetic fcc Co (space group Fm-3m, lower in r²SCAN+rVV10 than its usual form).", "Cohesive energy: 5.47 eV per atom, from free atoms. The elements' own are Nb 6.77, Co 4.99. The calculated values leave out spin–orbit coupling, which lowers the cohesive energy of this crystal by 0.09 eV per atom, to 5.38. That estimate has only the changes in the elements' own cohesive energies.", "Magnetism: ferromagnetic, with a net moment of 4.78 μB per formula unit (μ₀M = 1.122 T). The moments within atomic spheres, whose radii are about 0.4 of each atom's shortest bond and so grow with it, are Nb1 −0.30, Nb2 0.26, Nb3 −0.03, Co1 1.80, Co2 1.72, Co3 1.70, Co4 1.73, Co5 1.71 μB. The opposed moments on Nb are too small to count in the order's name, and over 0.5 μB they would make it ferrimagnetic.", "This is the lowest state found from 34 collinear starts. On the structure relaxed from parallel spins, rougher runs with fewer k-points give the states these energies in meV per Co, by the share of pairs that are opposed: parallel, 0; none of Co3–Co4 at 2.35 Å, none of Co3–Co5 at 2.36 Å, all of Co2–Co5 at 2.39 Å, none of Co2–Co4 at 2.41 Å and none of Co1–Co4 at 2.75 Å, +26; none of Co3–Co4 at 2.35 Å, all of Co3–Co5 at 2.36 Å, none of Co2–Co5 at 2.39 Å, none of Co2–Co4 at 2.41 Å and none of Co1–Co4 at 2.75 Å, +27. With each relaxed and with the full k-points, the best other state lies 21 meV per Co higher. The list leaves out further states, from +33 up.", "Band gap (r²SCAN+rVV10): none, so it is a metal. The density of states at the Fermi level, averaged over about 0.1 eV, is 1.16 per eV per atom. Its spin polarisation is 30%, in favour of the minority spin."]}, "run_times": {"this_calculation": ["The learned potential PET-OMat, first guess at the structure, which DFT may not use (24 atoms): 7 s on 4 vCPUs (Intel Xeon).", "r²SCAN+rVV10 single point (24 atoms, 50 k-points, spin-polarised): 6.0 min on 4 vCPUs (Intel Xeon).", "r²SCAN+rVV10 single point, 16 runs (24 atoms, 192 k-points, spin-polarised, light settings): 80 s to 31 min each on 16 vCPUs, summing to 1.9 h.", "r²SCAN+rVV10 single point, 4 runs (spin-polarised, light settings): from 4.8 min (24 atoms, 192 k-points) to 42 min (48 atoms, 128 k-points) on 32 vCPUs, summing to 87 min.", "r²SCAN+rVV10 relaxation, 4 runs (spin-polarised): from 62 s (24 atoms, 192 k-points, 6 steps) to 7.2 min (24 atoms, 192 k-points, 7 steps) on 16 vCPUs, summing to 12 min.", "r²SCAN+rVV10 single point, 18 runs: from 9 s (24 atoms, 192 k-points, light settings) to 2.6 min (48 atoms, 96 k-points, spin-polarised, light settings) on 16 vCPUs, summing to 14 min.", "r²SCAN+rVV10 single point, with its SCF unconverged, 4 runs (spin-polarised, light settings): from 7.5 min (48 atoms, 128 k-points) to 32 min (24 atoms, 192 k-points) on 16 vCPUs, summing to 73 min.", "r²SCAN+rVV10 single point with band energies (24 atoms, 484 k-points, bands at 90 k-points, spin-polarised): 2.0 min on 16 vCPUs (AMD EPYC).", "Together these used 104 vCPU-hours."]}}